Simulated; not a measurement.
{"material": "amorphous SiO₂/largely crystalline HfO₂ with an oxide layer of 75% Y and 25% Ta", "family": "dipole layers between amorphous silica and largely crystalline hafnia", "design": {"dopant": "Y", "codopant": "Ta", "share": 25}, "added_cations_1e14_per_cm2": {"Ta": 1.81, "Y": 5.44}, "method": "Learned potentials made this structure. NEP89 quenched the two films, and PET-MAD relaxed them, and then, with every mass set to 25 u, melted the middle of the stack at 5000 K, held it at 3200 K for 4.5 ps, cooled it to 1400 K in 9 ps and then to 100 K, and relaxed it. r²SCAN at 500 eV (PAW, Γ point, dipole correction) then relaxed it for up to 12 steps, towards 0.12 eV/Å. Atoms tagged 0 stayed where the potentials put them, and those tagged 2 moved as one body. The undoped stacks' and crystalline oxides' values were calculated beforehand in the DFT code, with the same PAW files. A threshold shift is the vacuum step of a blank, which is the same stack with a layer of HfO₂, less this stack's.", "check_against_measurements": "This method missed its check: for six elements, differences between mean shifts were 0.32 V off, where 0.25 was allowed and predicting no change gives 0.44. That supports a large change's direction, and not its size. The other quantities are unchecked. Measured with Y alone, in other stacks: −0.14 V for 0.1 nm of its oxide, and −0.22 V for 0.7 nm (Zheng et al., IEEE Transactions on Electron Devices, 2022).", "limits": "There is no silicon channel, gate metal or fixed charge, and the layer was put at the interface by hand. The potentials have no explicit long-range electrostatics. PET-MAD's energies favour large dipoles more than r²SCAN's do, so it probably exaggerates differences between layers. The slab's free faces can set its gap. The melt's height is fixed by an assumed volume for each oxide, which the added thickness mostly repeats.", "note": "This is one small glass. Its step scatters from glass to glass by 0.6 to 1.2 V, depending on the layer, so only the mean of many is a prediction. A state's shares are as the DFT code divides it among the atoms, and another division would give other shares.", "zero_of_the_shifts": "The blank only adds HfO₂ to HfO₂, which should shift nothing, yet its vacuum step lies 0.26 ± 0.05 V from that of the stack with no layer, for an unknown cause. So the zero of these shifts is unsure by about that much, and those from the blank were mostly more negative than the measured ones. This layer's mean shift is negative from the blank and positive from the stack with no layer, so the calculation doesn't show which way it moves a threshold.", "threshold_shift_of_all_cells_V": {"mean": -0.205, "standard_error": 0.072, "cells": 128, "mean_from_the_stack_with_no_layer": 0.06}, "r2SCAN": {"vacuum_step_hafnia_less_silica_eV": 0.046, "slab_gap_eV": 4.089, "highest_filled_state_shares": {"O": 0.95, "Si": 0.0, "Hf": 0.05, "Y": 0.0, "Ta": 0.0}, "lowest_empty_state_shares": {"O": 0.55, "Si": 0.13, "Hf": 0.05, "Y": 0.05, "Ta": 0.23}, "threshold_shift_V": -1.886, "largest_force_left_eV_per_angstrom": 0.645, "dopants": {"Ta": {"effective_coordination_number": 5.38, "oxygen_bond_angstrom": 1.959, "share_of_its_oxygens_on_Si": 0.09, "share_of_its_oxygens_on_Hf": 0.64}, "Y": {"effective_coordination_number": 5.21, "oxygen_bond_angstrom": 2.279, "share_of_its_oxygens_on_Si": 0.54, "share_of_its_oxygens_on_Hf": 0.42}}, "Si_O_Si_bridges": 40, "oxygens_on_one_Si": 15, "O_O_bonds": 0}, "structure_from_the_learned_potentials": {"cell_angstrom": [10.5, 10.5, 30.0], "elements": "O Si O Si O O Si Si O Si O Si O O O O Si O O O O Si Si O O O Si O O O O O Si O O O O Si O O O O Si O O Si Si Si O O O Si O O Si O O O O O O Si Si O O O O O Si Si Si Si O Hf O O Hf O O O Hf Hf O O O Hf O Hf O Hf O O Hf O O O O Hf O O O O O Hf Hf O O Hf Hf O O Hf Hf O Hf O O Hf O O O O O O O O Hf O Hf O Hf O O O O O O Hf O O O Hf Hf Hf Y Y O O Ta O O O O O O Y Ta O Y Y O O O O Y O", "tags": "0011100001111100010101111001100101010111011010111111001101100000000000111122222221121211112122221211111121212222222221211112222111221212111121111111111111111111111111", "positions_angstrom": [[10.264, 2.8, 5.649], [2.263, 7.018, 7.194], [8.035, 6.475, 14.978], [8.281, 3.601, 12.794], [4.615, 8.393, 13.5], [3.798, 2.827, 8.438], [10.419, 5.594, 7.689], [8.931, 3.667, 6.158], [3.517, 6.931, 6.19], [4.938, 8.009, 12.006], [4.397, 1.057, 10.279], [4.532, 2.648, 9.916], [5.962, 4.926, 15.238], [5.159, 9.162, 10.882], [2.628, 7.058, 8.774], [5.298, 7.05, 8.014], [6.586, 6.3, 8.606], [9.79, 3.485, 12.28], [7.691, 7.498, 8.672], [8.782, 6.653, 10.878], [1.378, 5.684, 7.01], [1.107, 9.063, 12.511], [5.973, 0.813, 16.689], [8.875, 2.356, 9.972], [0.36, 10.306, 11.58], [4.754, 1.205, 6.497], [3.985, 2.627, 6.834], [7.034, 0.474, 10.539], [1.418, 5.912, 10.77], [5.816, 10.239, 8.468], [1.142, 0.468, 6.279], [2.735, 7.71, 18.495], [9.658, 3.0, 8.719], [7.562, 4.988, 12.386], [2.437, 2.69, 6.286], [8.26, 4.666, 16.719], [10.167, 6.987, 8.466], [7.285, 6.184, 11.393], [6.178, 2.86, 9.824], [4.864, 7.633, 16.565], [7.506, 3.908, 5.372], [3.832, 7.056, 11.24], [5.573, 10.453, 10.057], [3.308, 9.922, 7.589], [2.283, 2.266, 12.644], [5.055, 7.336, 6.427], [0.503, 9.55, 10.119], [9.053, 7.496, 9.505], [6.428, 5.732, 10.1], [7.444, 2.379, 12.162], [9.529, 8.956, 9.949], [7.548, 4.962, 15.27], [1.452, 8.335, 6.685], [1.031, 9.946, 8.686], [2.474, 6.997, 10.381], [0.471, 3.779, 14.396], [5.306, 8.948, 6.203], [1.697, 8.55, 10.862], [6.451, 7.318, 12.164], [5.923, 6.235, 5.562], [10.247, 4.506, 8.871], [1.723, 9.815, 7.264], [6.281, 4.722, 6.133], [6.855, 5.044, 7.622], [4.933, 3.802, 6.205], [8.547, 2.899, 7.541], [9.44, 5.187, 6.468], [0.447, 2.175, 8.134], [0.943, 2.064, 6.564], [4.836, 10.209, 7.162], [3.373, 3.458, 12.673], [7.382, 2.049, 10.575], [0.685, 5.203, 20.955], [1.021, 9.042, 18.495], [0.641, 6.412, 24.565], [0.636, 8.854, 24.626], [9.39, 2.466, 24.204], [2.387, 6.461, 22.606], [4.136, 6.411, 24.563], [2.388, 1.214, 22.622], [2.387, 7.707, 24.195], [4.315, 4.044, 19.32], [0.099, 1.354, 15.602], [9.387, 9.186, 22.813], [6.416, 8.767, 19.92], [5.89, 2.466, 24.204], [1.709, 0.454, 18.73], [5.88, 0.757, 20.283], [7.737, 8.142, 16.821], [2.413, 6.672, 20.46], [5.884, 6.465, 22.606], [6.418, 0.351, 18.244], [0.64, 5.049, 23.088], [2.388, 3.932, 22.807], [7.639, 8.854, 24.628], [0.638, 3.611, 24.623], [7.756, 0.382, 20.881], [9.388, 7.71, 24.197], [9.511, 2.444, 18.846], [4.001, 7.763, 20.889], [8.588, 7.412, 19.004], [5.594, 2.603, 19.81], [4.063, 0.22, 20.892], [9.475, 6.362, 20.418], [4.138, 10.301, 23.104], [0.684, 10.416, 21.001], [9.391, 6.462, 22.609], [0.766, 3.876, 19.279], [7.639, 10.302, 23.107], [5.89, 3.937, 22.809], [7.639, 1.169, 24.581], [2.388, 2.464, 24.205], [0.638, 10.301, 23.105], [9.392, 3.932, 22.805], [7.641, 5.048, 23.086], [0.641, 1.167, 24.581], [4.136, 8.852, 24.625], [9.619, 1.076, 20.346], [4.139, 1.166, 24.58], [2.736, 2.777, 19.333], [4.117, 5.127, 21.006], [9.941, 5.353, 18.7], [0.783, 3.549, 17.197], [5.889, 9.19, 22.817], [7.642, 3.611, 24.619], [5.889, 1.218, 22.622], [5.887, 7.708, 24.195], [2.601, 4.819, 13.177], [7.777, 9.159, 18.497], [9.545, 10.088, 18.85], [4.138, 5.048, 23.088], [2.387, 9.187, 22.814], [7.606, 5.719, 20.948], [9.389, 1.213, 22.623], [10.494, 8.087, 17.091], [7.636, 6.414, 24.559], [4.63, 3.114, 13.646], [2.264, 1.191, 20.524], [0.672, 7.725, 20.129], [4.319, 4.42, 17.289], [4.137, 3.609, 24.62], [9.126, 6.584, 17.024], [4.872, 3.258, 15.618], [5.773, 6.994, 20.578], [9.097, 2.575, 16.696], [2.12, 1.167, 16.679], [6.374, 10.163, 15.677], [3.912, 3.574, 11.077], [3.844, 6.478, 17.492], [5.203, 6.061, 18.882], [0.634, 2.471, 20.758], [4.426, 1.345, 16.61], [2.449, 5.255, 18.943], [2.81, 3.098, 15.575], [6.724, 2.239, 16.332], [6.282, 8.112, 15.046], [1.497, 4.496, 15.723], [1.605, 9.893, 13.756], [0.512, 1.692, 13.448], [1.397, 7.993, 15.353], [2.689, 6.118, 15.945], [2.004, 9.531, 16.666], [0.181, 6.012, 15.677], [0.599, 7.649, 13.078], [0.59, 5.332, 12.619], [8.187, 3.664, 14.418]]}, "structure_after_r2SCAN": {"cell_angstrom": [10.5, 10.5, 30.0], "elements": "O Si O Si O O Si Si O Si O Si O O O O Si O O O O Si Si O O O Si O O O O O Si O O O O Si O O O O Si O O Si Si Si O O O Si O O Si O O O O O O Si Si O O O O O Si Si Si Si O Hf O O Hf O O O Hf Hf O O O Hf O Hf O Hf O O Hf O O O O Hf O O O O O Hf Hf O O Hf Hf O O Hf Hf O Hf O O Hf O O O O O O O O Hf O Hf O Hf O O O O O O Hf O O O Hf Hf Hf Y Y O O Ta O O O O O O Y Ta O Y Y O O O O Y O", "tags": "0011100001111100010101111001100101010111011010111111001101100000000000111122222221121211112122221211111121212222222221211112222111221212111121111111111111111111111111", "positions_angstrom": [[10.264, 2.8, 5.649], [2.263, 7.018, 7.194], [8.998, 6.36, 13.985], [8.622, 3.485, 12.543], [4.529, 8.227, 13.508], [3.798, 2.827, 8.438], [10.419, 5.594, 7.689], [8.931, 3.667, 6.158], [3.517, 6.931, 6.19], [4.952, 7.9, 12.019], [4.46, 1.048, 10.297], [4.62, 2.633, 9.884], [6.784, 5.287, 15.007], [5.228, 9.106, 10.947], [2.628, 7.058, 8.774], [5.298, 7.05, 8.014], [6.586, 6.3, 8.606], [10.15, 3.508, 12.098], [7.691, 7.498, 8.672], [8.767, 6.699, 10.882], [1.378, 5.684, 7.01], [1.412, 9.229, 12.405], [6.888, 0.855, 16.256], [8.932, 2.249, 9.923], [0.491, 10.394, 11.543], [4.754, 1.205, 6.497], [3.985, 2.627, 6.834], [7.081, 0.361, 10.532], [1.372, 6.028, 10.938], [5.816, 10.239, 8.468], [1.142, 0.468, 6.279], [3.734, 7.832, 18.182], [9.658, 3.0, 8.719], [7.689, 4.708, 12.042], [2.437, 2.69, 6.286], [9.184, 4.951, 16.247], [10.167, 6.987, 8.466], [7.326, 6.093, 11.379], [6.282, 2.772, 9.846], [5.698, 7.794, 16.25], [7.506, 3.908, 5.372], [3.875, 6.998, 11.179], [5.595, 10.396, 10.077], [3.308, 9.922, 7.589], [2.91, 2.271, 12.768], [5.055, 7.336, 6.427], [0.541, 9.568, 10.126], [9.058, 7.51, 9.509], [6.4, 5.763, 10.095], [7.775, 2.166, 12.148], [9.576, 8.951, 9.985], [8.369, 5.129, 14.843], [1.452, 8.335, 6.685], [1.031, 9.946, 8.686], [2.465, 6.996, 10.393], [0.849, 3.78, 14.409], [5.306, 8.948, 6.203], [1.814, 8.621, 10.773], [6.464, 7.166, 12.254], [5.923, 6.235, 5.562], [10.247, 4.506, 8.871], [1.723, 9.815, 7.264], [6.281, 4.722, 6.133], [6.855, 5.044, 7.622], [4.933, 3.802, 6.205], [8.547, 2.899, 7.541], [9.44, 5.187, 6.468], [0.447, 2.175, 8.134], [0.943, 2.064, 6.564], [4.836, 10.209, 7.162], [3.822, 3.582, 12.617], [7.473, 1.918, 10.579], [1.7, 5.31, 20.57], [2.031, 9.16, 18.11], [1.676, 6.525, 24.183], [1.67, 8.967, 24.245], [10.425, 2.579, 23.822], [3.421, 6.574, 22.225], [5.171, 6.524, 24.182], [3.422, 1.327, 22.241], [3.421, 7.82, 23.814], [5.386, 4.116, 18.989], [0.886, 1.342, 15.392], [10.422, 9.299, 22.432], [7.481, 8.845, 19.469], [6.924, 2.579, 23.822], [2.668, 0.604, 18.331], [6.904, 0.778, 19.869], [8.692, 7.959, 16.345], [3.438, 6.808, 20.113], [6.919, 6.578, 22.224], [7.329, 0.352, 17.8], [1.674, 5.162, 22.706], [3.422, 4.045, 22.425], [8.673, 8.967, 24.247], [1.673, 3.724, 24.241], [8.773, 0.488, 20.504], [10.422, 7.823, 23.815], [10.502, 2.588, 18.509], [5.05, 7.871, 20.514], [9.674, 7.566, 18.614], [6.623, 2.625, 19.385], [5.085, 0.304, 20.508], [10.519, 6.491, 20.061], [5.172, 10.413, 22.723], [1.699, 10.504, 20.602], [10.425, 6.575, 22.228], [1.824, 3.951, 18.928], [8.674, 10.415, 22.725], [6.924, 4.049, 22.428], [8.674, 1.282, 24.2], [3.423, 2.577, 23.823], [1.672, 10.414, 22.723], [10.426, 4.045, 22.423], [8.676, 5.161, 22.704], [1.676, 1.28, 24.199], [5.17, 8.965, 24.243], [10.628, 1.16, 19.939], [5.174, 1.279, 24.198], [3.775, 2.904, 19.042], [5.198, 5.244, 20.636], [10.966, 5.458, 18.321], [1.809, 3.654, 16.866], [6.924, 9.303, 22.435], [8.676, 3.724, 24.237], [6.923, 1.331, 22.241], [6.922, 7.821, 23.814], [2.907, 4.843, 13.237], [8.753, 9.205, 17.972], [10.485, 10.172, 18.42], [5.172, 5.161, 22.706], [3.421, 9.3, 22.432], [8.643, 5.847, 20.54], [10.423, 1.326, 22.242], [11.574, 8.183, 16.701], [8.671, 6.526, 24.178], [5.281, 3.531, 13.33], [3.284, 1.272, 20.142], [1.682, 7.84, 19.767], [5.341, 4.439, 16.986], [5.172, 3.722, 24.239], [10.273, 6.653, 16.773], [5.8, 3.408, 15.302], [6.8, 7.083, 20.194], [10.087, 2.812, 16.363], [3.017, 1.273, 16.256], [7.3, 10.15, 15.268], [4.041, 3.684, 10.956], [4.795, 6.539, 17.206], [6.238, 6.151, 18.5], [1.655, 2.548, 20.385], [5.346, 1.39, 16.092], [3.51, 5.376, 18.618], [3.751, 3.236, 15.297], [7.627, 2.303, 16.015], [7.12, 8.051, 14.748], [2.385, 4.568, 15.254], [2.257, 10.088, 13.409], [1.003, 1.792, 13.283], [2.648, 8.15, 14.898], [3.572, 6.117, 15.763], [3.058, 9.643, 16.303], [1.141, 6.166, 15.177], [0.96, 7.889, 13.116], [0.512, 5.598, 12.921], [8.644, 3.644, 14.155]]}, "run_times": ["melt and quench of 2 cells with the learned potential PET-MAD, 64 runs (166 atoms): 3,038 to 5,411 s each on 4 vCPUs (AMD EPYC).", "r²SCAN relaxation, 128 runs (166 atoms): 117 to 782 s each on 16 vCPUs (AMD EPYC, Intel Xeon).", "HSE06 single point, 4 runs (166 atoms): 373 to 841 s each on 16 vCPUs (AMD EPYC, Intel Xeon)."]}